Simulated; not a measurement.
{"reaction": "NiI2 → NiI + I", "what": "Loss of I from nickel diiodide as a radical, in the gas", "about": "Each species is calculated as one uncharged molecule in vacuum, in its lowest form found, whatever its form in a real solid, liquid or vapour. Molecules are chosen to fill series, and some have never been made.", "series": ["Loss of I from MI2 as a radical, in the gas", "Loss of X from NiX2 as a radical, in the gas"], "method": {"program": "The DFT code, in Gaussian basis sets, with all electrons and scalar relativity (X2C).", "structures": "Shapes, conformers and spins were searched with the learned potential OrbMol-v2. The lowest few of each spin were then relaxed in PBE0-D3(BJ), which also gave the harmonic vibrations. That used x2c-TZVPPall on C and H, and the energies' basis on other atoms.", "energies": "Single points on those structures, each with a search for lower electronic states, in x2c-TZVPPall (quadruple zeta from K on) with added diffuse functions, and with no counterpoise correction. Open shells are unrestricted, and so is a singlet where that lowers it. Each species has the spin that is lowest in ωB97M-V, which is the main method. ωB97M(2) is a double hybrid. Its second-order term can fail badly for a partly filled d shell, above all in the first row.", "CCSD(T)": "On restricted Hartree–Fock orbitals, in x2c-TZVPPall, plus MP2's change on going to x2c-QZVPPall with added diffuse functions. Hf to Hg instead have cc-pwCVTZ-PP and cc-pwCVQZ-PP, with core potentials. The valence is correlated, with any shells just under it, and the rest is frozen. It isn't extrapolated to a complete basis. Where CCSD(T)'s reference wasn't Hartree–Fock's lowest determinant, both runs of MP2 kept that reference, by maximum overlap. ", "thermal_terms": "An ideal gas at 1 bar, of rigid rotors with PBE0-D3(BJ)'s unscaled harmonic vibrations. The entropy of modes under about 100 cm⁻¹ is damped by Grimme's formula. Only one conformer counts, so entropies and free energies of floppy molecules are rough. All the methods share these terms, and the spin–orbit shift.", "charges_and_bond_orders": "Intrinsic charges and spin populations come from the DFT code's own form of intrinsic atomic orbitals, and bond orders are Wiberg–Mayer indices in similar orbitals.", "spin_orbit_coupling": "Its shift is that of self-consistent two-component PBE0, in a triple-zeta basis with spin–orbit core potentials on heavy atoms. A light degenerate radical has its first-order lowering instead, and a free F, Cl or Br atom has its hydride's shift plus that lowering (an atom's from the DFT code's built-in PBE atom)."}, "check_against_measurements": "On 30 measured transition metals' bond enthalpies (nearly all to F, Cl or methyl, and none of them to Zr or Hf), ωB97M-V is off by a mean of 18 kJ/mol (4.8%), and passes the marks that were set beforehand. Its changes between like molecules are 23% off, and 47 of the 49 clear ones have the right sign. The other methods' mean errors are PBE0-D3(BJ) 3.7%, r²SCAN-D4 6.2%, ωB97M(2) 5.3%, CCSD(T) 3.8% on 25. CCSD(T)'s leaves out 1 case with a free Cu atom or opposed spins, withheld by a rule made after this check showed that such values can be far off.", "check_of_the_search": "Of 139 random reactions that were searched again, with 2.5 times the effort and other random starts, 0 of 263 species and 2 of 32 saddles came out over 4 kJ/mol lower. The largest fall in a barrier was 41 kJ/mol (13%). The reaction enthalpies moved by a mean of 0.1 kJ/mol (0.04%). That leaves out 1 whose repeat hadn't ended.", "doubts": ["NiI has a degenerate ground state, whose spin–orbit lowering (about 7 kJ/mol to first order) is treated only roughly, and may be missed in part or wholly. Every method shares that error.", "Some of these results are doubtful; see the notes after them."], "products_less_reactants": {"enthalpy_at_298_K_kJ_per_mol": {"ωB97M-V": 210.0, "PBE0-D3(BJ)": 240.3, "r²SCAN-D4": 284.7, "ωB97M(2)": 221.6, "CCSD(T)": 239.3}, "agreement": "The 5 values agree on its sign. They span 75 kJ/mol, or 36% of ωB97M-V's.", "its_parts_kJ_per_mol": {"ωB97M-V electronic energy": 245.5, "spin–orbit shift": -33.1, "PBE0-D3(BJ) zero-point energy": -2.0, "heating to 298 K": -0.3}, "PBE0-D3(BJ)_entropy_at_298_K_J_per_mol_K": 123, "ωB97M-V_Gibbs_energy_at_1_bar_kJ_per_mol": {"298 K": 173, "500 K": 147, "700 K": 120}, "D3(BJ)_dispersion's_part_of_PBE0's_value_kJ_per_mol": 5.3}, "the_broken_bond_in_PBE0-D3(BJ)": {"ligand": "I", "distances_Å": {"Ni–I": 2.38}, "bond_order": 0.82, "relaxed_force_constant_N_per_m": 181, "ligand's_intrinsic_charge_e": -0.46, "ligand's_Bader_charge_e": -0.38, "electronic_energy_to_part_the_unrelaxed_fragments_kJ_per_mol": 276, "their_relaxation_afterwards_kJ_per_mol": {"the rest": 0, "the ligand": 0}}, "ceilings_on_the_rate": {"method": "A rough ceiling, as no path was searched: the equilibrium constant, times the rate at which the two products would rejoin if every collision of hard spheres 5 Å across did so, and at most kT/h. A barrier to rejoining, a change of spin or the need to line up makes the real rate lower, perhaps by powers of ten. It's the forward rate alone, in the high-pressure limit, so a small molecule at a reactor's pressure can be far slower, and a surface far faster. The rates aren't checked against measurements, and an error of 10 kJ/mol changes one 8-fold at 300 °C. The methods share their entropies, whose error can be tenfold too, and isn't in the spread.", "200 °C": {"log10_of_the_rate_per_s": {"ωB97M-V": -6.9, "PBE0-D3(BJ)": -10.3, "r²SCAN-D4": -15.2, "ωB97M(2)": -8.2, "CCSD(T)": -10.2}, "spread_across_methods_in_powers_of_ten": 8.3, "in_ωB97M-V": {"set_by": "the products' parting", "ΔH_kJ_per_mol": 210, "log10_of_the_prefactor_of_exp(−ΔH/RT)_per_s": 16.2}}, "300 °C": {"log10_of_the_rate_per_s": {"ωB97M-V": -2.9, "PBE0-D3(BJ)": -5.6, "r²SCAN-D4": -9.7, "ωB97M(2)": -3.9, "CCSD(T)": -5.5}, "spread_across_methods_in_powers_of_ten": 6.8, "in_ωB97M-V": {"set_by": "the products' parting", "ΔH_kJ_per_mol": 209, "log10_of_the_prefactor_of_exp(−ΔH/RT)_per_s": 16.2}}, "400 °C": {"log10_of_the_rate_per_s": {"ωB97M-V": 0.0, "PBE0-D3(BJ)": -2.3, "r²SCAN-D4": -5.8, "ωB97M(2)": -0.9, "CCSD(T)": -2.3}, "spread_across_methods_in_powers_of_ten": 5.8, "in_ωB97M-V": {"set_by": "the products' parting", "ΔH_kJ_per_mol": 209, "log10_of_the_prefactor_of_exp(−ΔH/RT)_per_s": 16.3}}}, "species": [{"species": "NiI2", "name": "nickel diiodide", "formula": "I2Ni", "spin": "triplet", "⟨S²⟩_in_ωB97M-V": 2.009, "spins_tried": ["singlet", "triplet"], "electronic_energies_of_other_low_spins_over_this_one_kJ_per_mol": {"broken-symmetry singlet (a mixture of spins, with ⟨S²⟩ = 1.01 in ωB97M-V)": {"ωB97M-V": 63.0, "PBE0-D3(BJ)": 52.5, "r²SCAN-D4": 50.0, "ωB97M(2)": 38.9}}, "starts_relaxed": {"by the learned potential": 14, "by DFT, until clearly higher": 6}, "in_PBE0-D3(BJ)": {"bonds_to_the_centre": [{"ligand": "I", "count": 2, "distances_Å": {"Ni–I": 2.38}, "bond_order": 0.82, "relaxed_force_constant_N_per_m": 181, "ligand's_intrinsic_charge_e": -0.46}], "angles_degrees": {"I–Ni–I": [180]}, "centre's_charge_e": {"intrinsic": 0.92, "Bader": 0.76}, "centre's_intrinsic_spin_population": 1.62, "dipole_moment_D": 0.01, "highest_filled_level_eV": -7.96, "orbital_gap_eV": 3.51, "zero_point_energy_kJ_per_mol": 3.7, "entropy_at_298_K_J_per_mol_K": 319, "strongest_harmonic_infrared_bands_[cm⁻¹,km/mol]": [[355, 88]], "atoms_Å": "Ni 0.000 0.000 0.000; I -2.009 0.479 1.183; I 2.005 -0.486 -1.186"}}, {"species": "NiI", "name": "nickel monoiodide", "formula": "INi", "spin": "doublet", "⟨S²⟩_in_ωB97M-V": 0.762, "spins_tried": ["doublet", "quartet"], "starts_relaxed": {"by the learned potential": 14, "by DFT, until clearly higher": 2}, "in_PBE0-D3(BJ)": {"bonds_to_the_centre": [{"ligand": "I", "count": 1, "distances_Å": {"Ni–I": 2.349}, "bond_order": 0.84, "relaxed_force_constant_N_per_m": 177, "ligand's_intrinsic_charge_e": -0.47}], "centre's_charge_e": {"intrinsic": 0.47, "Bader": 0.39}, "centre's_intrinsic_spin_population": 1.01, "dipole_moment_D": 4.32, "highest_filled_level_eV": -6.65, "orbital_gap_eV": 3.74, "zero_point_energy_kJ_per_mol": 1.6, "entropy_at_298_K_J_per_mol_K": 261, "strongest_harmonic_infrared_bands_[cm⁻¹,km/mol]": [[274, 7]], "atoms_Å": "Ni 0.000 0.000 0.000; I -2.315 -0.142 -0.369"}}, {"species": "I", "name": "iodine atom", "formula": "I", "smiles": "[I]", "spin": "doublet", "⟨S²⟩_in_ωB97M-V": 0.753}], "notes_on_the_results": {"doubts": ["ωB97M-V's reaction energy is 29 kJ/mol below CCSD(T)'s 275 (both electronic), so the main value is unsure.", "The DFT code warned of NiI2 in CCSD(T) (reference not lowest), so that method's value is less sure."]}, "run_times": ["search over shapes, conformers and spins, with the learned potential OrbMol-v2, 2 runs (2 to 3 atoms): 8 to 16 s each on 4 vCPUs (AMD EPYC).", "PBE0-D3(BJ) relaxations and vibrations, in the DFT code, 3 runs (1 to 3 atoms): 6 to 3,621 s each on 4 vCPUs (AMD EPYC).", "single points in four functionals, with PBE0's charges and bond orders, in the DFT code, 4 runs (1 to 3 atoms): 7 to 696 s each on 4 vCPUs (AMD EPYC).", "PBE0 single points without and with spin–orbit coupling, in the DFT code, 3 runs (1 to 3 atoms): 4 to 79 s each on 4 vCPUs (AMD EPYC).", "CCSD(T) in a triple-zeta basis, and MP2 in a quadruple-zeta one, in the DFT code, 2 runs (3 atoms): 184 to 193 s each on 8 vCPUs (AMD EPYC).", "CCSD(T) in a triple-zeta basis, and MP2 in a quadruple-zeta one, in the DFT code, 2 runs (1 to 2 atoms): 5 to 171 s each on 4 vCPUs (AMD EPYC).", "PBE0-D3(BJ) single points of the two unrelaxed fragments, in the DFT code (2 atoms): 27 s on 4 vCPUs (AMD EPYC)."]}